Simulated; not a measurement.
{"formula": "Ag2NiCrF7", "space_group": "Imma", "property": "lattice thermal conductivity", "of": {"temperature_K": 300}, "method": {"name": "the phonons' Boltzmann equation with three-phonon, four-phonon and isotope scattering but none by spins, and wave-like tunnelling between branches, on forces from r²SCAN+U", "program": "The DFT code, phono3py 4.13 and FourPhonon 1.3, with our own scripts for the force constants", "known_error": "In our test of r²SCAN near 300 K on 7 crystals with such strongly damped phonons, it was typically a factor of 1.4 from the measured value, and mostly too low. None of those was a metal or a magnet, or held hydrogen."}, "notes": ["The crystal is taken as perfectly ordered, and any mixing of its elements on one kind of site, as in a solid solution, would usually lower the conductivity, and greatly if their masses differ widely.", "The conductivity is a mean over directions, for the perfect lattice as it is at 0 K, whether or not that survives to this temperature.", "The force constants were fitted to the forces in 64 randomly displaced supercells, with Born charges found by perturbation theory with PBEsol+U, on the crystal as relaxed in that, with a U of 2.8 eV on Cr and 6.2 eV on Ni.", "The forces are those of the ferrimagnetic state that was calculated, at 0 K. Heat that the spins carry is left out, and so is their scattering of phonons. That scattering would lower the lattice's part, above all where the spins are disordered. In our test at 300 K, MnF₂, MnO and MnTe, and NiO and Fe₂O₃ with a U, came out at 0.7 to 1.4 times their measured conductivities, but Cr₂O₃ at 3.4 times.", "The strongest bonds set the cubic forces' share, which says little of a loosely held atom.", "The carriers' medians are weighted by the heat that each mode carries, and that of the free path needn't be the product of the other two. These medians follow whichever modes still carry the heat, so more scattering can raise them.", "Branches are counted from the lowest at each wavevector.", "The phonons' mesh has 250 wavevectors, and a listed mode's share of the heat is that of all its equivalent wavevectors together. The modes nearest Γ also stand for the longer waves that the mesh misses, so their shares, and those of the lowest frequencies, depend on the mesh. The four-phonon rates are sampled at random, so the lifetime and share of a mode that is scattered mostly that way can be far off.", "Tunnelling between branches is in the conductivity, and is left out of the shares of the heat and of the medians.", "An element's sites are numbered in the order in which the structure lists them.", "The heat capacity and the diffusivity too are the vibrations' alone.", "Wavevectors q are in the reciprocal axes of the conventional cell.", "The remaining notes are on the crystal's structure and ground state.", "In our tests on five chlorides and bromides, the gap in r²SCAN with a U was up to 1.5 eV too narrow. We have tested no fluoride, whose gap may be several eV too narrow.", "r²SCAN+U can choose the wrong magnetic order, or give one to a crystal that really has none."], "caution": "Some of these results are doubtful; see the notes after them.", "values": {"conductivity_W_per_m_K": 1.3, "conductivity_by_axis_W_per_m_K": {"a": 1.3, "b": 1.3, "c": 1.2}, "isotopically_pure_conductivity_W_per_m_K": 1.3, "conductivity_in_100_nm_grains_W_per_m_K": 1.2, "conductivity_by_axis_within_one_100_nm_grain_W_per_m_K": {"a": 1.2, "b": 1.3, "c": 1.1}, "frequency_below_which_heat_is_carried_in_100_nm_grains_cm-1": {"50%": 96, "90%": 440}, "percent_of_heat_by_the_lowest_three_branches_in_100_nm_grains": 34, "lattice_thermal_diffusivity_mm2_per_s": 0.46, "isochoric_heat_capacity_MJ_per_m3_K": 2.74, "heat_carriers": {"median_free_path_nm": 1.0, "median_speed_km_per_s": 1.7, "median_lifetime_ps": 0.71, "percent_of_heat_capacity_that_carries_half_the_heat": 5.1}, "frequency_below_which_heat_is_carried_cm-1": {"50%": 78, "90%": 433}, "percent_of_heat_by_frequency_cm-1": {"0 to 100": 55, "100 to 200": 14, "200 to 300": 11, "300 to 400": 8, "400 to 500": 5, "500 to 600": 6}, "percent_of_heat_by_branch": {"1": 17, "2": 16, "3": 6, "4": 2, "5": 2, "6": 2, "7 to 66": 56}, "modes_that_carry_the_most_heat": [{"branch": 1, "at": "q = (0, 0, 1/5)", "equivalent_wavevectors": 2, "frequency_cm-1": 19, "speed_km_per_s": 2.1, "lifetime_ps": 23, "percent_of_heat": 3.8}, {"branch": 3, "at": "q = (0, 1/5, 0)", "equivalent_wavevectors": 2, "frequency_cm-1": 30, "speed_km_per_s": 4.3, "lifetime_ps": 7.8, "percent_of_heat": 3.4}, {"branch": 2, "at": "q = (0, 1/5, 1/5)", "equivalent_wavevectors": 4, "frequency_cm-1": 25, "speed_km_per_s": 2.1, "lifetime_ps": 9.6, "percent_of_heat": 2.4}, {"branch": 1, "at": "q = (0, 1/5, 1/5)", "equivalent_wavevectors": 4, "frequency_cm-1": 21, "speed_km_per_s": 1.8, "lifetime_ps": 12, "percent_of_heat": 2.2}, {"branch": 1, "at": "q = (0, 1/5, 0)", "equivalent_wavevectors": 2, "frequency_cm-1": 16, "speed_km_per_s": 2.3, "lifetime_ps": 17, "percent_of_heat": 2.1}, {"branch": 2, "at": "q = (1/5, 0, 1/5)", "equivalent_wavevectors": 4, "frequency_cm-1": 30, "speed_km_per_s": 1.9, "lifetime_ps": 9.7, "percent_of_heat": 2.1}, {"branch": 2, "at": "q = (0, 0, 1/5)", "equivalent_wavevectors": 2, "frequency_cm-1": 21, "speed_km_per_s": 2.1, "lifetime_ps": 12, "percent_of_heat": 2.1}, {"branch": 2, "at": "q = (1/5, 1/5, 1/5)", "equivalent_wavevectors": 8, "frequency_cm-1": 33, "speed_km_per_s": 1.7, "lifetime_ps": 7.0, "percent_of_heat": 2.0}], "heat_capacity_weighted_anharmonic_linewidth_percent_of_frequency": 7.2, "cubic_forces_at_classical_thermal_displacements_percent_of_harmonic": 22, "four_phonon_percent_of_heat_carrying_phonons_scattering": 26, "tunnelling_percent_of_conductivity": 49}, "structure": {"cell": {"a": 7.351, "b": 10.281, "c": 7.584}, "sites": [["Ag", "4a", 0, 0, 0], ["Ag", "4c", 0.25, 0.25, 0.25], ["Ni", "4b", 0, 0, 0.5], ["Cr", "4d", 0.25, 0.25, 0.75], ["F", "4e", 0, 0.25, 0.8305], ["F", "8h", 0, 0.0961, 0.274], ["F", "16j", 0.2011, 0.1207, 0.5778]], "relaxed_in": "r²SCAN+U (U = 2.4 eV on Ni and 1 eV on Cr)", "starting_structure": "a calculated one from the Materials Project"}, "ground_state": {"method": "r²SCAN+U", "program": "dft", "energy_above_hull_meV_per_atom": 9, "magnetic_order": "ferrimagnetic", "kind_of_order_is_decided_in_this_method": false}, "notes_on_the_results": {"notes": ["The conductivity would be 24% higher without four-phonon scattering, and unchanged in the relaxation-time approximation.", "Our own correction for the longest sound waves, which phono3py's mesh samples poorly, gives 6% of the conductivity.", "The grains' walls are taken to scatter every phonon. The conductivity in grains includes 0.62 W/(m K) of tunnelling, which was calculated again with the walls' scattering added to the modes' widths. The values by axis within one grain include tunnelling.", "Tunnelling isn't calculated again for the mean values without four-phonon scattering and with one isotope of each element, but is held at 0.62 W/(m K).", "By the fitted force constants, the lowest optical mode at Γ is 42 cm⁻¹, moving the atoms mostly along c, with 97% of its kinetic energy on Ag (97% on Ag2); and the lowest mode of the waves that double the cell, at q = (1/2, 0, 1/2), is 29 cm⁻¹, with 56% of its kinetic energy on Ag (30% on Ag2 and 26% on Ag1) and 43% on F (28% on F3 and 15% on F2). Under 40 cm⁻¹ the fit can be off by tens of cm⁻¹, and can hide a weak instability. A mode can be low because its atoms are heavy, so these shares needn't show which atom is held most loosely.", "At 300 K its phonons are strongly damped. Heat then also shifts their frequencies, which is left out, and can change the value by a third or more.", "A separate calculation of its harmonic spectrum, by frozen waves, found no imaginary mode at its own wavevectors.", "The remaining notes are on the crystal's structure and ground state.", "The magnetic order is undecided, since the lowest states are too close to rank with confidence.", "The gap depends on the order: in r²SCAN+U and on the same k-points, another state, with opposed spins and no net moment, has a gap that is 0.21 eV wider."]}, "run_times": {"this_property": ["Drawing of randomly displaced supercells: 2 s on 4 vCPUs (AMD EPYC).", "r²SCAN+U single point, 68 runs (spin-polarised): from 29 s (66 atoms, 12 k-points) to 3.1 min (110 atoms, 16 k-points) on 16 vCPUs (AMD EPYC), summing to 91 min.", "PBEsol+U single point, 2 runs (22 atoms, spin-polarised): 16 s (3×3×3 k-mesh) and 25 s (5×5×5 k-mesh) on 4 vCPUs (AMD EPYC).", "PBEsol+U relaxation (22 atoms, 3×3×3 k-mesh, spin-polarised, 5 steps): 10 s on 16 vCPUs (AMD EPYC).", "PBEsol+U single point with band energies, 2 runs (22 atoms, 5×5×5 k-mesh, spin-polarised): 10 s (bands at 4 k-points) and 20 s (bands at 54 k-points) on 16 vCPUs (AMD EPYC).", "PBEsol+U DFPT permittivity and Born charges with their ground state (22 atoms, 72 k-points, further k-points of its own for the field's response, spin-polarised): 85 s on 16 vCPUs (AMD EPYC).", "phono3py and FourPhonon, phonon Boltzmann transport with three-phonon scattering and randomly sampled four-phonon processes, after a fit of force constants to given forces (22 atoms, 250 three-phonon q-points): 4.3 min on 16 vCPUs (AMD EPYC).", "Together these used 26 vCPU-hours."]}}